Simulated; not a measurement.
{"formula": "OsGe2", "space_group": "C2/m", "property": "relaxed structure and ground state", "method": {"name": "SCAN", "program": "VASP 6.6.1", "in_general": "The crystal is relaxed with density functional theory in VASP, a plane-wave PAW code, using SCAN, a meta-GGA functional, with spin. DFT starts from a learned potential's guess (PET-MAD or PET-OMat) where that lies near the starting structure, and from the starting structure too where the guess goes far. A few collinear magnetic orders are tried wherever a moment survives, and the relaxation keeps the starting symmetry unless such an order lowers it. All this is at 0 K, for perfectly ordered crystals, without zero-point energy, spin–orbit coupling, a Hubbard U or long-range dispersion forces. VASP gives the energies, forces and stresses, and our own optimiser moves the atoms and the cell, with the stress corrected for the finite cutoff."}, "values": {"volume_Å3_per_atom": 15.4, "density_g_per_cm3": 12.06, "formation_energy_eV_per_atom": -0.11, "band_gap_eV": 0.0, "magnetic_order": "none"}, "structure": {"cell": {"a": 8.942, "b": 3.093, "c": 7.65, "beta": 119.13}, "sites": [["Os", "4i", 0.1543, 0, 0.2007], ["Ge", "4i", 0.1448, 0, 0.5329], ["Ge", "4i", 0.3986, 0, 0.1094]], "relaxed_in": "SCAN", "starting_structure": "a calculated one from the Materials Project", "before_relaxation": {"space_group": "C2/m", "cell": {"a": 9.001, "b": 3.114, "c": 7.716, "beta": 119.21}, "sites": [["Os", "4i", 0.1547, 0, 0.2014], ["Ge", "4i", 0.1439, 0, 0.532], ["Ge", "4i", 0.3987, 0, 0.1086]]}}, "notes_on_the_results": {"notes": ["Relaxed OsGe₂: space group C2/m, 6 atoms in the primitive cell, 15.40 Å³ per atom, 12.06 g/cm³", "Neighbours: Os has 8 Ge at 2.49 to 2.67 Å and 3 Os (1 at 2.96 and 2 at 3.09 Å). Ge1 has 3 Ge (1 at 2.38 and 2 at 2.67 Å) and 3 Os (2 at 2.49 and 1 at 2.58 Å). Ge2 has 5 Os (2 at 2.56, 1 at 2.60 and 2 at 2.67 Å) and 5 Ge (2 at 2.82, 1 at 3.01 and 2 at 3.09 Å).", "Formation energy: −0.110 eV per atom, from hcp Os (space group P6_3/mmc) and Ge (space group Fd-3m).", "Magnetism: no moments. No lower state came from starting with parallel spins.", "Band gap (SCAN): none, as the valence and conduction bands overlap, by at least 0.13 eV. The density of states at the Fermi level, averaged over about 0.1 eV, is 0.10 per eV per atom."]}, "run_times": {"this_calculation": ["VASP, SCAN single point, 3 runs (6 atoms, light settings): from 2.6 min (240 k-points) to 9.2 min (240 k-points, spin-polarised) on 4 vCPUs, summing to 16 min.", "VASP, SCAN single point (6 atoms, 525 k-points): 2.8 min on 16 vCPUs (Intel Xeon).", "The learned potential PET-OMat, finite-difference Hessian to precondition DFT's relaxation, 2 runs (6 atoms): 9 to 10 s each on 4 vCPUs (AMD EPYC).", "VASP, SCAN relaxation, 2 runs (6 atoms): 5.9 min (240 k-points, 3 steps) and 6.5 min (108 k-points, 5 steps) on 16 vCPUs.", "VASP, SCAN single point with band energies (6 atoms, 525 k-points, bands at 1,517 k-points): 30 min on 16 vCPUs (Intel Xeon).", "Together these used 13 vCPU-hours."]}}